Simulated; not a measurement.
{"formula": "NiCo3O8", "space_group": "Cmc2_1", "property": "relaxed structure and formation energy", "method": {"name": "r²SCAN+U (U = 2.4 eV on Ni and 2.3 eV on Co)", "program": "dft", "known_error": "On oxides and halides with a U in our tests, it missed measured formation enthalpies by 0.03 eV per atom and volumes by 1% on average. Its competing phases and elements may have used any of our builds. Put on one zero, their energies agreed within 0.13 meV per atom in nine of ten, but about one magnetic run in fifty ended in another state."}, "notes": ["A learned potential took the relaxation's first steps, and DFT finished it. No distortion of lower symmetry was looked for, except any that an order of spins or orbitals brings, so the crystal may be unstable against one.", "The hull is built from a list of measured and predicted phases of these elements, in the same method. Most of those were relaxed by a learned potential and then loosely by DFT, which in a few left the potential's cell as it was.", "The energies of the metals with a U, and of O₂, F₂ and Cl₂, each have a shift that is fitted to measured formation enthalpies.", "A label such as Co1 counts that element's sites, in the structure's order.", "The formation energy is relative to Ni's fitted energy, Co's fitted energy and O₂'s fitted energy.", "Its gap is called direct or indirect in the zone of the magnetic cell, which is twice as large as the crystal's primitive cell and folds its bands.", "In our tests on oxides, the gap in r²SCAN with a U missed measured ones by 0.5 eV on average, and was about as often too wide as too narrow.", "r²SCAN+U can choose the wrong magnetic order, or give one to a crystal that really has none.", "With a U, an order of the d orbitals can distort a crystal far more than it really does."], "caution": "Some of these results are doubtful; see the notes after them.", "structure": {"cell": {"a": 5.565, "b": 9.576, "c": 8.446}, "sites": [["Ni", "4a", 0, 0.1643, 0], ["Co", "4a", 0, 0.3298, 0.2723], ["Co", "8b", 0.2494, 0.0827, 0.2764], ["O", "4a", 0, 0.0192, 0.1452], ["O", "4a", 0, 0.1678, 0.387], ["O", "4a", 0, 0.3318, 0.8779], ["O", "4a", 0, 0.4975, 0.1635], ["O", "8b", 0.2211, 0.2386, 0.1416], ["O", "8b", 0.2475, 0.4195, 0.3826]], "relaxed_in": "r²SCAN+U (U = 2.4 eV on Ni and 2.3 eV on Co)", "before_relaxation": {"source": "a calculated one from the Materials Project", "space_group": "P6_3mc", "cell": {"a": 5.595, "c": 8.525}, "sites": [["Ni", "2b", "1/3", "2/3", 0], ["Co", "6c", 0.1681, 0.8319, 0.2757], ["O", "2a", 0, 0, 0.1609], ["O", "2b", "1/3", "2/3", 0.3892], ["O", "6c", 0.1657, 0.8343, 0.8794], ["O", "6c", 0.48, 0.52, 0.1426]]}}, "values": {"formation_energy_eV_per_atom": -0.772, "energy_above_hull_meV_per_atom": 199, "band_gap_eV": 0.84, "gap_is_direct": false, "least_direct_gap_eV": 0.87, "density_g_per_cm3": 5.36, "volume_Å3_per_atom": 9.38, "magnetic_order": "antiferromagnetic", "kind_of_order_is_decided_in_this_method": true, "net_moment_μB_per_formula_unit": 0.0, "dimensions_of_bonding": 3, "is_polar": true, "nearest_neighbours_Å": {"Co–O": 1.8, "Ni–O": 1.85}, "neighbours": {"Ni": "6 O at 1.85 to 1.91 Å [NiO₆ octahedron, angles 82 to 96°]", "Co1 and Co2": "6 O at 1.80 to 1.88 Å [CoO₆ octahedron, angles 81 to 98°]", "O1, O3, O5 and O6": "1 Ni at 1.85 to 1.91 Å and 2 Co at 1.80 to 1.88 Å", "O2 and O4": "3 Co at 1.83 to 1.88 Å"}, "shortest_distances_of_other_pairs_Å": {"Co–Co": 2.74, "Ni–Co": 2.79}, "lowest_mixture_of_other_formulas": [{"formula": "Co3O4", "space_group": "Fd-3m", "share_of_atoms": 0.583, "formation_energy_eV_per_atom": -1.309, "structure_is_from": "the Materials Project"}, {"formula": "O2", "share_of_atoms": 0.238}, {"formula": "Ni7O8", "space_group": "Fm-3m", "share_of_atoms": 0.179, "formation_energy_eV_per_atom": -1.166, "structure_is_from": "our own calculations"}], "energy_above_that_mixture_meV_per_atom": 199}, "notes_on_the_results": {"notes": ["The crystal's structure is within 0.1 Å of space group P6_3mc.", "The crystal's relaxation began in space group P6_3mc with 24 atoms in the primitive cell, and didn't keep that symmetry.", "Through its 6 O, Ni shares edges with 3 Co, and corners with 6 Co. Through its 6 O, each Co shares edges with 1 Ni and 4 Co, and corners with 2 Ni.", "Another structure of this formula, one from the Materials Project in space group R-3m, lies 23 meV per atom below the crystal. That structure has a formation energy of −0.795 eV per atom and 10.4 Å³ per atom, and is listed with 12 atoms in its primitive cell. On its own mesh of k-points, that structure's gap is 1.4 eV in r²SCAN+U (a full calculation may find another magnetic order, and a gap that differs by about 1 eV).", "Occupations of the d shells' natural orbitals, out of 1 for each spin, with U = 2.3 eV on Co and 2.4 eV on Ni: Ni, majority 0.99 × 3, 0.62, 0.60 and minority 0.99 × 3, 0.47, 0.46; Co2, majority 0.99 × 3, 0.50, 0.49 and minority 0.99, 0.98, 0.48, 0.38, 0.31; Co1, majority 0.99 × 3, 0.55, 0.54 and minority 0.99, 0.98, 0.44, 0.40, 0.20.", "The electrons with a U may settle in several states, and this is the lowest that a search found in this cell. The orbitals with a U have less symmetry than the starting structure, and the atoms were free to follow."]}, "run_times": {"relaxation_and_ground_state": ["The learned potential PET-OMat, first guess at the structure, which DFT may not use (24 atoms): 12 s on 4 vCPUs (AMD EPYC).", "r²SCAN+U single point (24 atoms, 48 k-points, spin-polarised): 2.3 min on 4 vCPUs (Intel Xeon).", "r²SCAN+U single point, 4 runs (spin-polarised, light settings): from 53 s (24 atoms, 108 k-points) to 4.7 min (48 atoms, 72 k-points) on 16 vCPUs, summing to 9.2 min.", "r²SCAN+U search for the lowest filling of the orbitals, 4 runs (spin-polarised, light settings): from 2.0 min (48 atoms, 8 k-points) to 22 min (24 atoms, 18 k-points) on 4 vCPUs (Intel Xeon), summing to 40 min.", "r²SCAN+U single point, 19 runs: from 23 s (24 atoms, 108 k-points, light settings) to 3.4 min (24 atoms, 108 k-points, spin-polarised, light settings) on 4 vCPUs (Intel Xeon), summing to 25 min.", "r²SCAN+U single point, 17 runs (spin-polarised): from 22 s (24 atoms, 108 k-points, light settings) to 2.7 min (48 atoms, 120 k-points) on 16 vCPUs, summing to 23 min.", "r²SCAN+U relaxation, 6 runs (spin-polarised): from 22 s (24 atoms, 108 k-points, 9 steps) to 5.3 min (48 atoms, 54 k-points, 13 steps) on 16 vCPUs, summing to 10 min.", "r²SCAN+U single point with band energies, 2 runs (48 atoms, 120 k-points, spin-polarised): 3.0 min (bands at 36 k-points) and 3.9 min (bands at 78 k-points) on 16 vCPUs (Intel Xeon).", "Together these used 18 vCPU-hours."]}}